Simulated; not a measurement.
{"formula": "Nd3Si2S8Br", "space_group": "C2/c", "property": "barrier to an ion's migration", "of": {"ion": "Br", "charge": -1, "mechanism": "vacancy", "path": "the easiest"}, "method": {"name": "r²SCAN in a supercell, on paths from nudged elastic bands in the learned potential PET-OMat", "program": "Our DFT code, with UPET 0.3.1 and ASE 3.30 for the paths", "known_error": "For halide vacancies in seven simple salts in our tests, plain r²SCAN missed measured barriers by about 0.15 eV on average, and made the fluorides' too low; the highest of those barriers is about 1.0 eV."}, "notes": ["The barrier is the least energy, above the lowest form of one isolated vacancy, at which the hops that were found join into an endless path. The energy to make the vacancy, its binding to other defects, and zero-point motion are left out.", "The supercell has 84 atoms and repeats every 11.0 Å, with the crystal's lattice held. The vacancy is made by removing Br⁻, against a uniform background charge, so no polaron goes with it.", "The potential's own figures and the size corrections come from structures that the learned potential PET-OMat relaxed and DFT didn't. The potential was trained on PBE, and has no notion of charge.", "Each energy has its own size correction, for the strain between the defect and its periodic copies, which the potential finds in a cell of 252 atoms. By a sum over point charges, the charge's interaction with its copies makes the barrier too high by about 0.6 eV divided by the static permittivity, which wasn't calculated.", "The search follows a limited number of forms and hops, and can miss a lower path.", "Fixed settings of the search for hops, unless a run says otherwise: BFGS relaxes the defect's forms to 0.015 eV/Å or for 150 steps, whichever comes first. Each hop is first relaxed halfway along, in up to 5 of the roomiest ways past the atoms in between. Only hops that may bear on a barrier, and a few more, get a band, by one of those ways. Another way gets one only if its middle lies below that band's top, so a lower way can be missed. A band starts with 5 to 9 images between its ends, and has springs of 1 eV/Å² and the improved tangent. FIRE moves it to 0.3 eV/Å or for 25 steps, and then, with its top image climbing and looser limits for the others, to 0.04 eV/Å or for 80 steps. A band that passes a resting place is split there. A top image that hasn't settled is then moved on its own, by BFGS. A hop is given up if its ends relax to other places, if over 0.12 eV/Å is left on its top image, or if an atom jumps over 2.2 Å between images. In a larger cell BFGS relaxes each form and saddle to 0.01 eV/Å or for 110 steps, with a saddle kept from moving along its unstable mode, or along its band if none is found. It counts as lost there if its fastest atom's distance to one of its 4 nearest neighbours changes by over 0.3 Å. Any band still running 120 minutes into the search is stopped, and so is any relaxation at 180 minutes.", "Fixed settings of the denser bands in PET-OMat: up to 12 hops that still have no saddle, and may decide the easiest path or the barrier that was asked for, get such bands from two starts, and keep the lower. Those have 7 to 35 images between their ends, whatever number the run has set, and springs of 5 eV/Å². FIRE moves them whole for up to 250 steps, and only then do their top images climb, by BFGS. They are given up 220 minutes into the search, and in this potential the search's other two limits on time are 180 minutes longer than usual.", "Fixed settings of DFT's correction of a hop: it takes up to 10 quasi-Newton steps, which start from the potential's force constants and move no atom over 0.2 Å. They end once the next is predicted to change the energy by under 0.02 eV, or 0.06 after the last that is allowed, and that change is added. A saddle whose first forces reach 0.15 eV/Å (rms) is also tested by a step off it, if any step is left.", "The remaining notes are on the crystal's structure and ground state.", "Nd is calculated as trivalent, with its 4f electrons held in the core, so their moment and levels are left out. Its PAW file is pslibrary's, regenerated with an added f projector that was set by agreement with VASP.", "The gap in r²SCAN is usually too narrow, but the 4f levels that are left out, above all Pr's and Tb's, can really lie inside a wide gap, and make the real one narrower still."], "structure": {"cell": {"a": 15.751, "b": 7.724, "c": 10.954, "beta": 97.38}, "sites": [["Nd", "4e", 0, 0.1098, 0.25], ["Nd", "8f", 0.1959, 0.3782, 0.6844], ["Si", "8f", 0.1599, 0.0343, 0.0299], ["S", "8f", 0.0666, 0.1566, 0.5485], ["S", "8f", 0.1454, 0.2485, 0.1446], ["S", "8f", 0.1483, 0.0944, 0.8403], ["S", "8f", 0.2165, 0.4289, 0.4151], ["Br", "4e", 0, 0.5053, 0.25]], "relaxed_in": "r²SCAN", "starting_structure": "a measured one from the Crystallography Open Database"}, "values": {"barrier_eV": 1.66, "path_crosses_the_crystal": "along c", "hops_calculated_in_DFT": [{"between": "two Br sites", "length_Å": 5.48, "direction": "along c", "saddle_above_the_lowest_form_eV": 1.66}], "neighbours_of_the_moving_ion": {"at_the_limiting_saddle": "1 Nd at 2.98 Å and 5 S at 3.08 to 3.47 Å", "nearest_other_atom_there": "Nd at 3.78 Å", "nearest_Nd_there_had_they_not_moved": "3.45 Å", "nearest_Nd_when_it_is_on_its_lattice_site": "3 at 3.06 to 3.38 Å"}, "size_correction_in_the_barrier_eV": -0.03, "by_the_learned_potential_alone": {"barrier_eV": 1.49, "energies_along_the_limiting_hop_without_size_correction_eV": [0.0, 0.13, 0.44, 0.95, 1.39, 1.52, 1.4, 0.82, 0.39, 0.13, 0.0], "limiting_hop_bows_by_Å": 0.4}}, "ground_state": {"method": "r²SCAN", "program": "our DFT code", "energy_above_hull_meV_per_atom": 0, "magnetic_order_without_4f_moments": "none"}, "notes_on_the_results": {"notes": ["For the vacancy, DFT's energy is that of a structure which the potential relaxed and DFT didn't, since DFT's forces on it were already small.", "On the potential's vacancy and saddle, r²SCAN found forces of 0.04 eV/Å (rms). Relaxing the saddle in r²SCAN moved atoms by up to 0.08 Å. That took 1 step for the saddle.", "Of 2 candidate hops, the potential has a finished band for each. With no correction for the cell's size, it has the limiting hop's top at 1.52 eV. The lowest hop that this calculation left to the potential is one of 7.72 Å along b, with its top at 4.88 eV.", "By the potential alone, on structures that it relaxed and with its size corrections, joining hops into one network in the bc plane takes 3.1 eV more than its own easiest path. The search tries no hop longer than 8.4 Å, and that network's highest hop is nearly that long, so it may have missed a lower path.", "No barrier is given for all three directions, since Br's sites don't join up in all three directions by hops of up to 8.4 Å, the longest that the search follows in so small a supercell.", "In the supercell the potential has 1.52 eV for the saddle that limits its own easiest path, and on the same structures, with no atom moved, a second potential, MACE-MPA-0, has 1.59 eV."]}, "run_times": {"this_property": ["The learned potential PET-OMat, relaxations and nudged elastic bands for a vacancy's hops, then single points of the smaller cell in MACE-MPA-0 (83 atoms, at least 2 paths, minima and saddles relaxed again with 251 atoms): 7.0 min on 16 vCPUs (AMD EPYC).", "The learned potential PET-OMat, finite-difference Hessian to precondition DFT's steps, 2 runs (83 atoms): 56 to 57 s each on 4 vCPUs (AMD EPYC).", "Our DFT code, r²SCAN single point, 3 runs (83 atoms, 1 k-point, charged cell): 27 to 38 s each on 4 vCPUs (AMD EPYC), summing to 96 s.", "Together these used 2.1 vCPU-hours."]}}